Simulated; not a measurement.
{"formula": "MgInAlTe4", "space_group": "I-4", "property": "point defect", "of": {"defect": "Zn on In's site"}, "method": {"name": "r²SCAN+rVV10 supercell at one k-point, searched from several starting structures in PBEsol, corrected for its size, and set against HSE06's band edges", "program": "VASP 6.6.1, with our DFT code for the band edges and the permittivity, and pydefect 0.10.1 for the correction", "known_error": "Twenty-four acceptors' levels were 0.26 eV from measured ones on average, and mostly too deep, and localised holes were up to 0.8 eV too deep; formation energies were 0.5 eV off for Schottky and Frenkel pairs, nearly all in halides, and a like calculation of neutral oxygen vacancies was 0.8 eV off."}, "notes": ["Charges from +1 to −1 were calculated, in a supercell of 56 atoms whose images lie 12.4 Å apart. There, at one mean-value k-point, away from Γ, VASP relaxed eight defect structures with PBEsol, and then, with r²SCAN+rVV10, the best at each charge that the defect held. A relaxation stops, often at its first step in the second functional, once it is predicted to gain under 4 meV more in the first or 8 meV in the second, and that gain is counted. One that runs out of steps may have up to 50 meV left. The size correction (after Kumagai and Oba) uses a static permittivity of 9.2 to 10.1 by axis.", "Only the nearest neighbours are listed, so longer bonds may be left out.", "The remaining notes are on the crystal's structure and ground state.", "The gap in r²SCAN+rVV10 is typically 20 to 30% too narrow, by our tests.", "With spin–orbit coupling a gap in r²SCAN+rVV10 is usually too narrow, so it needn't be nearer the real one than the gap without."], "structure": {"cell": {"a": 6.198, "c": 12.212}, "sites": [["Mg", "2a", 0, 0, 0], ["In", "2c", 0, 0.5, 0.25], ["Al", "2b", 0, 0, 0.5], ["Te", "8g", 0.2144, 0.2608, 0.6303]], "relaxed_in": "r²SCAN+rVV10", "starting_structure": "a calculated one, made by putting other elements into a structure from the Materials Project or the Crystallography Open Database and relaxing it with the learned potential PET-OMat"}, "values": {"host_band_gap_eV": 2.18, "stable_charges": [0, -1], "further_charges_may_be_stable": true, "transition_levels": [{"charges": "0/-1", "above_valence_band_eV": 0.57, "below_conduction_band_eV": 1.61, "kind": "hole localised at the defect"}], "formation_energy_with_fermi_level_at_valence_band_top_eV": {"0": 0.9, "-1": 1.47}, "formation_energy_with_fermi_level_in_mid_gap_eV": 0.38, "growth_for_these_energies": {"favours_the_defect": "most", "chemical_potentials_from_elements_at_0_K_eV": {"Zn": -1.01, "In": -0.97}, "in_equilibrium_with": ["solid MgTe from the Materials Project", "solid MgTe₂ from the Materials Project", "solid ZnAl₂Te₄ from the Materials Project", "solid ZnIn₂Te₄ from the Materials Project"]}, "unpaired_electrons": {"0": 1, "-1": 0}, "capture_of_a_carrier": {"charge_before": 0, "captures": "electron", "zero_phonon_line_eV": 1.61, "relaxation_energy_eV": 0.51, "mean_phonon_energy_meV": 18, "huang_rhys_factor": 27.4, "classical_barrier_to_nonradiative_capture_eV": 0.61, "emission_peak_if_radiative_eV": 1.11, "emission_width_at_300_K_eV": 0.39}}, "ground_state": {"method": "r²SCAN+rVV10", "program": "our DFT code", "energy_above_hull_meV_per_atom": 0, "magnetic_order": "none"}, "notes_on_the_results": {"notes": ["Aligned by the mean electrostatic potential, HSE06's valence-band top lies 0.25 eV below r²SCAN+rVV10's, and its conduction-band bottom 0.18 eV above r²SCAN+rVV10's, whose gap is 1.75 eV with the supercell's settings. These values leave out spin–orbit coupling, which narrows the ground state's gap by 0.24 eV. Unless it is said below, a deep level stays put while those edges move, so its depth changes by that edge's shift.", "At the level (0/−1) the hole is localised on a pair of Te that were 4.53 Å apart. Its energy is taken from the orbital that it empties, in the distorted cell with that orbital filled, since r²SCAN would spread it out, and moves with the valence-band top from r²SCAN to HSE06. It isn't known whether the defect can turn positive, since no starting structure put a second hole into the first one's distortion.", "At a charge of −1, it has 4 Te at 2.65 Å, where In had 4 Te at 2.81 Å. At a charge of 0 the defect has the localised hole. It is shared by two Te, which close from 4.53 to 3.96 Å and hold 41% and 38% of its orbital.", "At a charge of 0 the defect can capture an electron from the conduction-band bottom, which frees 1.61 eV. The atoms then move, by 6.7 amu^½ Å in mass-weighted distance, and give 0.51 eV to phonons, so the emission peaks at 1.11 eV. Of that relaxation, 0.06 eV is the correction for the cell's size, mostly for the ions' polarisation beyond it. The motion and its forces are only those within the cell. By the forces that set off that motion, the phonons' mean energy is 18 meV, and so the Huang–Rhys factor is 27. That makes the band 0.23 eV wide at half its height in the cold, and 0.39 eV at 300 K. The two states' parabolas cross 0.61 eV up, which is the classical barrier to capture without light. Any error in HSE06's gap passes into these energies. Stiff modes rule the phonons' mean energy, so the Huang–Rhys factor is a lower bound. In our tests in GaN, this method's emission peaks were 0.15 to 0.9 eV too low.", "With the Fermi level less than 0.71 eV below the conduction-band bottom its energy is below zero, so it would form until it had pushed the Fermi level back."]}, "run_times": {"this_property": ["Our DFT code, r²SCAN single point, 2 runs (7 atoms): 9 s (36 k-points) and 17 s (200 k-points) on 4 vCPUs (AMD EPYC).", "Our DFT code, r²SCAN single point with band energies, 2 runs (7 atoms, 36 k-points): 12 s (bands at 27 k-points) and 20 s (bands at 62 k-points) on 4 vCPUs (AMD EPYC).", "Our DFT code, HSE06 single point with band energies (7 atoms, 4×4×4 k-mesh, bands at 2 k-points): 43 s on 16 vCPUs (AMD EPYC).", "Our DFT code, r²SCAN single point with band energies (7 atoms, 75 k-points, bands at 4 k-points): 11 s on 4 vCPUs (Intel Xeon 6975P-C).", "Our DFT code, r²SCAN DFPT Γ-point phonons, permittivity and Born charges with their ground state (7 atoms, 75 k-points, 7×7×7 k-mesh for the density and further k-points of its own for the field's response): 2.9 min on 4 vCPUs (AMD EPYC).", "pydefect, finite-size charge corrections, 13 runs: 2 to 5 s each on 4 vCPUs (AMD EPYC), summing to 40 s.", "Its runs, timed or not, include those on the perfect crystal, and any on an element, but not those behind its hull of competing phases."]}}